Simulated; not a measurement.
{"formula": "TbO(OH)", "space_group": "P2_1/m", "property": "effective masses", "method": {"name": "r²SCAN without spin–orbit coupling or phonons, as the bare bands' conductivity masses, averaged over each edge's carriers at 300 K", "program": "Our DFT code and BoltzTraP2 26.3.1", "known_error": "We have no test with 4f electrons in the core, and in our tests against HSE06 with spin–orbit coupling, r²SCAN's mean masses were 8% off for the electrons of 12 semiconductors and 13% off for the holes of nine, which were mostly too light."}, "notes": ["A carrier's mass is the harmonic mean over directions.", "The distance to the next band is the least at one k-point, among the states within 0.1 eV of the edge.", "Real 4f levels, which are left out, can lie within the gap, and then take the place of a band edge.", "Coordinates of k are in the reciprocal axes of the conventional cell.", "The remaining notes are on the crystal's structure and ground state.", "Tb is calculated as trivalent, with its 4f electrons held in the core, so their moment and levels are left out. Its PAW file is pslibrary's, regenerated with an added f projector that was set by agreement with VASP.", "The gap in r²SCAN is usually too narrow, but the 4f levels that are left out, above all Pr's and Tb's, can really lie inside a wide gap, and make the real one narrower still."], "structure": {"cell": {"a": 4.314, "b": 3.661, "c": 6.001, "beta": 108.97}, "sites": [["Tb", "2e", 0.1668, 0.25, 0.3104], ["O", "2e", 0.7345, 0.25, 0.4508], ["O", "2e", 0.7489, 0.25, 0.9382], ["H", "2e", 0.5196, 0.25, 0.9221]], "relaxed_in": "r²SCAN", "starting_structure": "a calculated one from the Materials Project"}, "values": {"electron_mass_mₑ": 0.47, "electron_masses_by_direction_mₑ": {"along b": 0.4, "at 2° from the normal to the bc plane": 0.49, "at 2° from c": 0.56}, "electron_density_of_states_mass_mₑ": 0.47, "effective_density_of_conduction_states_at_300_K_per_cm3": 8e+18, "conduction_bottom_at": "Γ", "distance_to_the_next_conduction_band_eV": 0.51, "hole_mass_mₑ": 1.7, "hole_masses_by_direction_mₑ": {"along a": 1.1, "along b": 1.5, "normal to the ab plane": 9.8}, "hole_density_of_states_mass_mₑ": 2.2, "effective_density_of_valence_states_at_300_K_per_cm3": 8.4e+19, "valence_top_at": "zone-boundary point k = (0, 0, 0.5)", "distance_to_the_next_valence_band_eV": 0.37}, "ground_state": {"method": "r²SCAN", "program": "our DFT code", "energy_above_hull_meV_per_atom": 0, "magnetic_order_without_4f_moments": "none"}, "run_times": {"this_property": ["Our DFT code, r²SCAN single point with band energies, 3 runs (8 atoms, 96 k-points): from 9 s (bands at 162 k-points) to 10 s (bands at 285 k-points) on 4 vCPUs (AMD EPYC), summing to 28 s.", "Our DFT code, r²SCAN single point with band energies, 2 runs (8 atoms, 96 k-points, bands at 320 k-points): 6 s each on 16 vCPUs (AMD EPYC).", "BoltzTraP2, band interpolation and Boltzmann transport (8 atoms, 3 bands, 672 irreducible k-points): 12 s on 4 vCPUs (Intel Xeon).", "Together these used 5.9 vCPU-minutes."]}}